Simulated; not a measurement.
{"formula": "EuF2", "space_group": "Fm-3m", "property": "a first look at the phonon spectrum and its stability", "method": {"name": "harmonic phonons in a learned potential, starting from the crystal as relaxed in r²SCAN", "program": "the learned potential PET-OMat", "settings": {"potential": "PET-OMat"}, "run_in": "PET-OMat", "by_quantity": ["standard entropy: PET-OMat, harmonic, on a structure that the potential relaxed and DFT didn't, at 298 K", "heat capacity: PET-OMat, harmonic, at constant volume, on a structure that the potential relaxed and DFT didn't, at 298 K", "highest phonon at Γ without LO–TO splitting: PET-OMat, harmonic, on a structure that the potential relaxed and DFT didn't"], "in_general": "The potential, and not DFT, relaxes the crystal. Force constants come from moving each atom in a supercell. A potential has no electric fields or spins, so the LO–TO splitting is missing. In PET-MAD, 14 of 217 non-magnetic crystals known at room temperature have imaginary modes, and nine in ten of the stable ones' entropies lie within 8% of measured ones (CRC Handbook; Robie and Hemingway, 1995). The potential gives the forces, and no DFT is run. Our own scripts relax the crystal, and find the force constants and frequencies at the calculated wavevectors. phonopy interpolates, and the scripts sum over its modes.", "caveats": ["The ground state's runs didn't search the filling of the open d or f shell, so a state of lower energy, perhaps with a gap, may have been missed."]}, "notes": ["Dispersion: every mode's frequency in cm⁻¹ along three lines from Γ, in the reciprocal axes of the conventional cell, up to the wave that doubles the primitive cell. A point with * is interpolated."], "values": {"has_no_imaginary_phonon_by_a_learned_potential": true, "lowest_optical_phonon_at_Γ_(negative_if_imaginary)_by_a_learned_potential_in_cm⁻¹": 175, "highest_phonon_at_Γ_without_the_LO_shift_by_a_learned_potential_in_cm⁻¹": 263, "lowest_phonon_among_the_waves_that_double_the_cell_(negative_if_imaginary)_by_a_learned_potential_in_cm⁻¹": 67, "most_imaginary_phonon_(negative_or_0_if_there_is_none)_by_a_learned_potential_in_cm⁻¹": 0, "top_of_the_phonon_spectrum_by_a_learned_potential_in_cm⁻¹": 294, "mean_phonon_frequency_by_a_learned_potential_in_cm⁻¹": 177, "ratio_of_the_lowest_phonon_gap's_upper_edge_to_its_lower_(1_if_there_is_no_gap)_by_a_learned_potential": 1, "zero-point_energy_by_a_learned_potential_in_meV_per_atom": 32.9, "vibrational_entropy_at_298_K_by_a_learned_potential_in_J/(K·mol_of_atoms)": 32.4, "harmonic_heat_capacity_at_298_K_by_a_learned_potential_in_J/(K·mol_of_atoms)": 23.3}, "structure": {"cell": {"a": 5.807}, "sites": [["Eu", "4a", 0, 0, 0], ["F", "8c", 0.25, 0.25, 0.25]], "relaxed_in": "r²SCAN", "starting_structure": "a measured one from the Crystallography Open Database"}, "notes_on_the_results": {"notes": ["Harmonic phonons in the learned potential PET-OMat, which learned PBE, from moving each atom in a supercell at least 16 Å across. The potential itself relaxed the crystal, to 16.74 Å³ per atom, and every value here is for that structure, which DFT didn't relax. PET-OMat takes no spins as input, and learned mostly from parallel ones.", "Stability: no mode is imaginary at the wavevectors that were calculated, and the interpolation finds none between them, though it can miss a weak instability to a uniform strain.", "At Γ the optical modes are at 175 (×3) and 263 (×3) cm⁻¹. The whole spectrum's top is 294 cm⁻¹.", "On the zone's boundary, where a wave doubles the cell, the lowest mode at each point is 67 cm⁻¹ at L and 85 cm⁻¹ at X. The softest has 94% of its kinetic energy on Eu, and moves the atoms mostly across the wavevector. Eu moves furthest.", "The spectrum has no gap wider than 6 cm⁻¹.", "The mean frequency is 177 cm⁻¹. By element it is 98 for Eu and 217 for F. At 298 K the root-mean-square displacement along one axis is 0.091 Å for Eu and 0.112 Å for F.", "The zero-point energy is 32.9 meV per atom, and the vibrational free energy, with it, is −18 meV per atom at 298 K, −148 at 600 K and −380 at 1000 K. At 298 K the entropy is 32.4 and the heat capacity at constant volume 23.3 J/(K·mol of atoms), which is 93% of 3R. These leave out anharmonicity, thermal expansion and any part of the electrons or spins.", "Along (ζ, 0, 0), ζ = 0: 0 (×3), 175 (×3), 263 (×3); ζ = 1/4*: 31 (×2), 57, 176 (×2), 213, 250, 261 (×2); ζ = 1/2: 58 (×2), 105, 175 (×2), 214, 257 (×2), 265; ζ = 3/4*: 78 (×2), 137, 163, 176 (×2), 252 (×2), 288; ζ = 1: 85 (×2), 135, 148, 178 (×2), 249 (×2), 292.", "Along (ζ, ζ, 0), ζ = 0: as above; ζ = 1/4*: 40, 45, 78, 176, 187, 227, 247, 251, 261; ζ = 1/2: 67, 90, 117, 170, 207, 214, 223, 239, 281; ζ = 3/4*: 80, 103, 129, 149, 183, 193, 239, 241, 292; ζ = 1: 85 (×2), 135, 148, 178 (×2), 249 (×2), 292.", "Along (ζ, ζ, ζ), ζ = 0: as above; ζ = 1/8*: 26 (×2), 50, 178 (×2), 200, 258, 260 (×2); ζ = 1/4: 48 (×2), 94, 186 (×2), 228, 251 (×2), 253; ζ = 3/8*: 62 (×2), 124, 198 (×2), 214, 238 (×2), 266; ζ = 1/2: 67 (×2), 135, 204, 208 (×2), 229 (×2), 269."]}, "run_times": {"this_calculation": ["The learned potential PET-OMat, relaxation, and finite-displacement phonons in a supercell (192 atoms, 18 displacements): 16 s on 4 vCPUs (Intel Xeon).", "phonopy, phonon spectrum and thermal properties from given force constants (3 atoms): 1 s on 4 vCPUs (AMD EPYC).", "phonopy, phonon dispersion from given force constants (3 atoms): 2 s on 4 vCPUs (AMD EPYC).", "Together these used 76 vCPU-seconds."]}}